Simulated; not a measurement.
{"formula": "MnH2P2O7", "space_group": "C2/c", "property": "electronic permittivity and Born charges", "method": {"name": "HSE06 perturbation theory, with the ions held, on the structure from r²SCAN+U (U = 1.7 eV on Mn), in its magnetic order", "program": "dft", "known_error": "In our tests of HSE06 on 15 magnetic insulators, beside four in which it gave no value or didn't finish, the electronic permittivity was typically 6% from the measured one, and no crystal's mean error was much over 10%, except in two compounds of Eu, whose values were 20 and 51% too high, but no tested crystal was molecular or hydrogen-bonded."}, "notes": ["The indices and the reflectance, at normal incidence, hold well below the gap and above the vibrations, and the polarisability is by Clausius and Mossotti's relation. A single permittivity is a mean over directions, and the single index and the reflectance follow from the mean electronic permittivity. The principal indices are listed lowest first, and the birefringence is their spread.", "Tensors have x along a and y in the plane of a and b, and a Born tensor is that of the atom at its site's listed position, with a row for each direction of the field. An element's sites are numbered in the structure's order.", "The structure's stability wasn't tested in HSE06.", "The remaining notes are on the crystal's structure and ground state.", "In our tests on oxides of divalent Mn or Ni, the gap in r²SCAN with a U was mostly too narrow, by up to 1.8 eV.", "r²SCAN+U can choose the wrong magnetic order, or give one to a crystal that really has none."], "values": {"electronic_permittivity": 2.56, "refractive_index": 1.6, "principal_refractive_indices": [1.567, 1.593, 1.643], "birefringence": 0.076, "reflectance_below_the_gap": 0.053, "electronic_polarisability_Å3_per_formula_unit": 10.6, "electronic_permittivity_tensor": [[2.52, 0, -0.03], [0, 2.7, 0], [-0.03, 0, 2.48]], "born_charges_e": [{"site": "Mn", "mean": 2.57, "tensor": [[2.55, 0.05, -0.01], [-0.2, 2.63, -0.09], [-0.09, -0.27, 2.53]]}, {"site": "H", "mean": 0.81, "tensor": [[0.36, 0.01, -0.01], [0.24, 1.65, -0.29], [-0.06, -0.3, 0.43]]}, {"site": "P", "mean": 3.5, "tensor": [[3.68, 0.06, -0.22], [0.44, 3.47, -0.23], [-0.1, 0.04, 3.35]]}, {"site": "O1", "mean": -1.71, "tensor": [[-2.7, 0, 0.86], [0, -1.19, 0], [0.73, 0, -1.22]]}, {"site": "O2", "mean": -1.57, "tensor": [[-1.17, -0.26, -0.13], [-0.36, -2.06, -0.56], [-0.2, -0.72, -1.49]]}, {"site": "O3", "mean": -1.51, "tensor": [[-1.17, 0.01, -0.53], [-0.11, -1.7, 0.31], [-0.44, 0.23, -1.67]]}, {"site": "O4", "mean": -1.67, "tensor": [[-1.63, 0.4, 0.46], [0.36, -2.09, -0.29], [0.48, -0.18, -1.28]]}]}, "structure": {"cell": {"a": 7.107, "b": 7.893, "c": 9.412, "beta": 101.03}, "sites": [["Mn", "4a", 0, 0, 0], ["H", "8f", 0.2016, 0.2947, 0.1417], ["P", "8f", 0.1686, 0.3774, 0.687], ["O", "4e", 0, 0.5303, 0.25], ["O", "8f", 0.0935, 0.2246, 0.6033], ["O", "8f", 0.1807, 0.1745, 0.1725], ["O", "8f", 0.2439, 0.0158, 0.8889]], "relaxed_in": "r²SCAN+U (U = 1.7 eV on Mn)", "starting_structure": "a calculated one from the Materials Project"}, "ground_state": {"method": "r²SCAN+U", "program": "dft", "energy_above_hull_meV_per_atom": 0, "magnetic_order": "antiferromagnetic"}, "run_times": {"this_property": ["HSE06 single point (48 atoms, 6 k-points, spin-polarised): 43 s on 16 vCPUs (Intel Xeon).", "HSE06 DFPT permittivity and Born charges with their ground state (48 atoms, 6 k-points, further k-points of its own for the field's response, spin-polarised): 5.8 min on 32 vCPUs (Intel Xeon).", "Together these used 3.3 vCPU-hours."]}}